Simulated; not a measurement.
{"formula": "RbSrInO3", "space_group": "Cmcm", "property": "orbital make-up of the electronic states", "method": {"name": "r²SCAN, with Löwdin's projections of the states", "program": "our DFT code", "known_error": "In our tests on 61 crystals, our DFT code and VASP agreed within 0.05 eV on a centre and 1 point on a share nine times in ten, but another choice of orbitals often changes a share by 10 to 60% of itself, and typically moves a centre by 0.1 eV, or by 0.3 for an early metal's d and 0.7 for a metal's p."}, "notes": ["Our DFT code projects the states on free atoms' orbitals, made orthogonal by Löwdin's method, and our own script averages over energy, so counts and shares are approximate.", "A shell's centre is the mean energy of the middle 80% of its filled states, over all its element's atoms, and its marks are the means around their 10% and 90% points. Its count includes its share of the bonds, so a formally empty shell has one too.", "What a shell has below the lowest energy that is counted, as in the 2s bands of N, O and F, is left out, so its count can be short.", "Energies are from the valence-band top, and states are counted down to −12 eV, or −17 for Rb 4p and In 5s. A shell may have gaps between its marks, so its centre is a mean and needn't be a level. Weight in a distant band can pull a mark far out, and the centre too.", "The shares of the highest filled and the lowest empty state are means over any states that are degenerate with them. Those within 0.3 eV can differ, since a flatter band nearby can outweigh that state.", "The empty d shell of Sr is projected on for the shares, and not for the counts.", "The d shell of Sr is wide enough to take in part of the neighbours' states, so its weight in the filled states can be too high.", "These states are calculated without spin–orbit coupling, which would split In 5p and Rb 4p.", "The remaining notes are on the crystal's structure and ground state.", "The gap in r²SCAN is typically 20 to 30% too narrow, by our tests."], "caution": "Some of these results are doubtful; see the notes after them.", "structure": {"cell": {"a": 6.127, "b": 12.165, "c": 6.038}, "sites": [["Rb", "4c", 0, 0.2448, 0.25], ["Sr", "4c", 0, 0.5814, 0.25], ["In", "4c", 0, 0.9417, 0.25], ["O", "4c", 0, 0.7736, 0.25], ["O", "8e", 0.2289, 0, 0]], "relaxed_in": "r²SCAN", "starting_structure": "a calculated one, made by putting other elements into a structure from the Materials Project or the Crystallography Open Database and relaxing it with the learned potential PET-OMat"}, "values": {"filled_shells": {"Rb 4p": {"electrons_per_atom": 5.9, "centre_eV": -10.19, "lower_mark_eV": -10.4, "upper_mark_eV": -10.0}, "In 5s": {"electrons_per_atom": 0.6, "centre_eV": -4.05, "lower_mark_eV": -9.2, "upper_mark_eV": -3.4}, "In 5p": {"electrons_per_atom": 0.8, "centre_eV": -2.14, "lower_mark_eV": -4.5, "upper_mark_eV": -1.0}, "O 2p": {"electrons_per_atom": 5.2, "centre_eV": -1.11, "lower_mark_eV": -3.1, "upper_mark_eV": -0.2}}, "shares_within_0.3_eV_of_the_valence_band_top_percent": {"O 2p": 93, "Sr 4d": 2, "In 5p": 1, "the rest": 4}, "shares_within_0.3_eV_of_the_conduction_band_bottom_percent": {"In 5s": 12, "O 2p": 10, "Sr 4d": 1, "In 5p": 1, "the rest": 77}, "shares_of_the_highest_filled_state_percent": {"O 2p": 96, "the rest": 4}, "shares_of_the_lowest_empty_state_percent": {"In 5s": 11, "O 2p": 7, "Sr 4d": 1, "the rest": 81}}, "ground_state": {"method": "r²SCAN", "program": "our DFT code", "energy_above_hull_meV_per_atom": 35, "magnetic_order": "none"}, "notes_on_the_results": {"notes": ["The highest energy at which Rb 4p holds most of the states is −9.99 eV, and the next band begins 5.40 eV above that.", "The rest of the states lies in shells that aren't named, such as most elements' outer s, or in no orbital, as between the atoms. At the conduction-band bottom it is so large that the named shells are a poor description. Most metals' empty p shells aren't projected on, so their neighbours' counts and shares take in part of that weight."]}, "run_times": {"this_property": ["Our DFT code, r²SCAN single point with density of states, 2 runs (12 atoms, 100 k-points, 900-point k-mesh for the density of states): 19 s each on 16 vCPUs (Intel Xeon).", "Of these, the runs added for the analysis of the shells (methods run: r²SCAN) used 5.1 vCPU-minutes.", "Of these, the runs added for the analysis of the band edges (methods run: r²SCAN) used 5.1 vCPU-minutes.", "A calculation may also rest on runs that weren't added for it."]}}